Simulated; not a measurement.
{"guest": "S", "face": "Ta(110)", "about": "S on the face and between the atoms under it. That bears on whether it gathers at the face of a growing film of Ta, or is buried in it.", "coverage": "1 S atom in the cell, or 1.6 on each nm²", "method": "Plane-wave PAW DFT in VASP 6.6.1, with its usual datasets at 450 eV. rev-vdW-DF2 made the structures, from the proposals of the learned potential PET-MAD. RPBE, BEEF-vdW and r²SCAN+rVV10 are single points on those, with all lengths scaled to each one's own lattice. The face is an ideal one, in a small cell with no other defect, and energies are electronic unless they say otherwise. The slab is Ta48, 11.6 Å thick with its lowest 16 atoms held, in a cell of 0.62 nm² by 25.2 Å. Its k-mesh is 3×3 for structures and 4×4 shifted for energies, which are extrapolated from a Gaussian smearing of 0.2 eV, and have a dipole correction. The slab's runs have no spin, and each state was tested for a magnet from one start in rev-vdW-DF2. Against rev-vdW-DF2's, lengths are +1.2% in RPBE, +0.7% in BEEF-vdW, +0.1% in r²SCAN+rVV10. A depth is measured from the surface that a ball of radius 4 Å traces as it rolls over the film's nuclei. An atom is on the face where that is negative, shallow down to 2.15 Å, and deep from there to 4.3 Å.", "search": "PET-MAD relaxed 49 starts of the atom, on the face and under it, and found 5 minima that leave the other atoms on their sites. DFT relaxed the lowest few of each zone. A zone's state is the lowest that ended there. Any structure in which whole planes of the film had slid was set aside, even if lower, since these values are for the unfaulted film. PET-MAD then tried 21 bands between near minima, and 48 pushes of the atom. A top is the highest saddle that DFT converged on the lowest route that was found between two states, and was followed down on both sides. A route may begin at any site on the face whose depth is less than −0.8 Å, since moves along the face are taken to be easier. A lower state or route may exist, and a hop this near the face needn't have the bulk's barrier. Last, as a test, each buried state with a film atom over 0.6 Å off its clean site was shaken at random, by about 0.08 Å an atom, and relaxed again. One such shake can miss an unstable state.", "known_errors": ["Our check against measurements, mostly quoted ones, had only lone atoms in pure metals, with no halogen and only two on a lattice site. It added the interstitials' zero-point energies. For the deepest H's energy against the enthalpy of solution in the bulk, in 14 cases (H), rev-vdW-DF2 was off by a mean 0.11 eV (24% of their mean size), and by 21% in the changes between them, which met our mark. The first figure is 42% in RPBE, 52% in BEEF-vdW and 23% in r²SCAN+rVV10. For the face's state against the deepest, beside the enthalpy of segregation, in 15 cases (C, S, Si and H), rev-vdW-DF2 was off by a mean 0.29 eV (23% of their mean size), and by 56% in the changes between them, which missed our mark. The first figure is 25% in RPBE, 25% in BEEF-vdW and 30% in r²SCAN+rVV10. Those on a lattice site were off by 0.70 eV (50%) and 0.75 eV (79%), against measurements that we had marked beforehand as weak.", "For the barriers against measured ones, most of which are of diffusion in the bulk and were set beside the inner hop's, in 15 cases (C, H, N and O), rev-vdW-DF2 was off by a mean 0.24 eV (18% of their mean size), and by 34% in the changes between them, which missed our mark. The first figure is 17% in RPBE, 19% in BEEF-vdW and 19% in r²SCAN+rVV10.", "In random samples, the differences between a case's states and tops moved by a mean 0.01 eV (1% of their mean size) and at most 0.10 eV, in 174 cases, with two more k-points each way in rev-vdW-DF2. Lone atoms' formation energies then moved by a mean 0.01 eV (1% of their mean size) and at most 0.14 eV, in 171 cases. The Bader charges' grid wasn't tested.", "Our DFT code, a second code with its own datasets, differed on the energies between states and tops by a mean 0.02 eV (1% of their mean size) and at most 0.14 eV, in 122 cases, and in r²SCAN+rVV10 by a mean 0.02 eV (1% of their mean size) and at most 0.15 eV, in 122 cases. It didn't repeat the formation energies.", "On lattice sites, a larger slab moved those differences in rev-vdW-DF2 by a mean 0.11 eV (13% of their mean size) and at most 0.53 eV, in 18 cases, and the formation energies by a mean 0.09 eV (5% of their mean size) and at most 0.59 eV, in 20 cases.", "Between the atoms, a larger slab moved those differences in rev-vdW-DF2 by a mean 0.08 eV (4% of their mean size) and at most 0.37 eV, in 9 cases, and the formation energies by a mean 0.05 eV (4% of their mean size) and at most 0.20 eV, in 9 cases.", "With three times the starts, on the same potential, 1 of 119 states and 1 of 15 tops were new or over 0.05 eV lower."], "states": {"on the face": {"formation_energy_eV": {"from": "H2S less H2, in the gas", "rev-vdW-DF2": -3.46, "RPBE": -3.02, "BEEF-vdW": -3.34, "r²SCAN+rVV10": -3.68, "range": "0.66 eV, 20% of their mean size", "signs": "agree"}, "in_rev-vdW-DF2": {"depth_Å": -2.08, "height_over_the_clean_face's_outermost_atoms_Å": 1.7, "nearest_neighbours_Å": {"Ta": [2.43, 2.43, 2.83, 2.84]}, "bader_charge_e": -1.0, "largest_move_of_a_film_atom_Å": 0.11, "strain_energy_of_the_film_without_its_guests_on_the_structures_mesh_eV": 0.1, "wavenumbers_cm-1": "101 266 315", "it_and_its_neighbours_Å": "S 0.00 0.00 1.70; Ta 1.44 -1.01 0.02; Ta -1.43 1.02 0.02; Ta -1.33 -1.88 0.05; Ta 1.33 1.89 0.05"}}, "shallow": {"formation_energy_eV": {"from": "H2S less H2, in the gas", "rev-vdW-DF2": -0.35, "RPBE": 0.14, "BEEF-vdW": -0.08, "r²SCAN+rVV10": -0.59, "range": "0.73 eV, 252% of their mean size", "signs": "differ"}, "energy_over_that_on_the_face_eV": {"rev-vdW-DF2": 3.11, "RPBE": 3.15, "BEEF-vdW": 3.26, "r²SCAN+rVV10": 3.09, "range": "0.17 eV, 5% of their mean size", "signs": "agree"}, "in_rev-vdW-DF2": {"depth_Å": 0.26, "height_over_the_clean_face's_outermost_atoms_Å": -0.51, "nearest_neighbours_Å": {"Ta": [2.29, 2.4, 2.4, 2.41, 2.53, 2.53]}, "bader_charge_e": -1.43, "largest_move_of_a_film_atom_Å": 1.23, "strain_energy_of_the_film_without_its_guests_on_the_structures_mesh_eV": 2.86, "wavenumbers_cm-1": "306 307 468", "it_and_its_neighbours_Å": "S 0.00 0.00 -0.51; Ta -1.09 -1.55 0.76; Ta -0.46 2.29 0.07; Ta 2.31 0.33 0.07; Ta 0.89 1.26 -2.37; Ta -1.88 0.14 -2.20; Ta 0.76 -1.72 -2.20"}}, "deep": {"formation_energy_eV": {"from": "H2S less H2, in the gas", "rev-vdW-DF2": -0.07, "RPBE": 0.43, "BEEF-vdW": 0.23, "r²SCAN+rVV10": -0.21, "range": "0.64 eV, 272% of their mean size", "signs": "differ"}, "energy_over_that_on_the_face_eV": {"rev-vdW-DF2": 3.39, "RPBE": 3.45, "BEEF-vdW": 3.57, "r²SCAN+rVV10": 3.47, "range": "0.18 eV, 5% of their mean size", "signs": "agree"}, "in_rev-vdW-DF2": {"depth_Å": 3.23, "height_over_the_clean_face's_outermost_atoms_Å": -3.34, "nearest_neighbours_Å": {"Ta": [2.25, 2.26, 2.38, 2.38, 2.41, 2.41]}, "bader_charge_e": -1.5, "largest_move_of_a_film_atom_Å": 0.73, "strain_energy_of_the_film_without_its_guests_on_the_structures_mesh_eV": 2.52, "wavenumbers_cm-1": "374 379 547", "it_and_its_neighbours_Å": "S 0.00 0.00 -3.34; Ta -0.94 -1.32 -4.90; Ta 0.87 1.24 -1.67; Ta -0.72 1.92 -4.54; Ta 2.05 -0.04 -4.54; Ta -2.03 0.01 -2.06; Ta 0.69 -1.91 -2.06"}}}, "barriers": {"rates": "By transition-state theory for one atom, at kT/h over the highest in free energy of the top and the two states, with no tunnelling or count of equivalent paths. Only that atom vibrates, harmonically and as in rev-vdW-DF2, with modes under 50 cm⁻¹ raised to that. At a top it has the two modes across its own motion.", "°C": [200, 300, 400], "from the face to the shallow state": {"route": "PET-MAD's route has 2 saddles, of which DFT tried the highest 2. DFT tried the tops of 2 routes.", "inward": {"barrier_eV": {"rev-vdW-DF2": 3.33, "RPBE": 3.4, "BEEF-vdW": 3.47, "r²SCAN+rVV10": 3.39, "range": "0.14 eV, 4% of their mean size"}, "rev-vdW-DF2_zero_point_change_to_the_top_eV": 0.0, "rev-vdW-DF2_prefactor_at_300_°C_per_s": "2.1e+12", "log10_rate_constant_per_s": {"rev-vdW-DF2": [-23.1, -17.0, -12.6], "RPBE": [-23.9, -17.6, -13.2], "BEEF-vdW": [-24.7, -18.2, -13.7], "r²SCAN+rVV10": [-23.8, -17.5, -13.1], "range": [1.6, 1.2, 1.1]}}, "outward": {"barrier_eV": {"rev-vdW-DF2": 0.22, "RPBE": 0.24, "BEEF-vdW": 0.21, "r²SCAN+rVV10": 0.3, "range": "0.09 eV, 37% of their mean size"}, "rev-vdW-DF2_zero_point_change_to_the_top_eV": -0.02, "rev-vdW-DF2_prefactor_at_300_°C_per_s": "6.8e+12", "log10_rate_constant_per_s": {"rev-vdW-DF2": [10.7, 11.1, 11.4], "RPBE": [10.4, 10.9, 11.2], "BEEF-vdW": [10.8, 11.2, 11.4], "r²SCAN+rVV10": [9.8, 10.4, 10.7], "range": [1.0, 0.8, 0.7]}}, "top_in_rev-vdW-DF2": {"depth_Å": 0.54, "height_over_the_clean_face's_outermost_atoms_Å": -0.55, "nearest_neighbours_Å": {"Ta": [2.29, 2.4, 2.4, 2.5, 2.61, 2.62]}, "bader_charge_e": -1.36, "largest_move_of_a_film_atom_Å": 1.43, "strain_energy_of_the_film_without_its_guests_on_the_structures_mesh_eV": 3.12, "wavenumbers_cm-1": "298 429", "it_and_its_neighbours_Å": "S 0.00 0.00 -0.55; Ta 0.20 -1.61 1.07; Ta -0.09 2.32 0.05; Ta -1.55 0.22 -2.37; Ta 1.25 1.26 -2.32; Ta 1.18 -1.68 -2.15; Ta 2.53 0.24 0.08"}, "minima_on_its_two_sides_in_rev-vdW-DF2": {"outer": {"is": "with one of the film's atoms moved by over 1.5 Å", "depth_Å": 0.26, "eV_against_the_top_on_the_structures_mesh": -0.16}, "inner": {"is": "shallow", "depth_Å": 0.3, "eV_against_the_top_on_the_structures_mesh": -0.2}}}, "from the shallow state to the deep state": {"route": "PET-MAD's route has 3 saddles, of which DFT tried the highest 3.", "inward": {"barrier_eV": {"rev-vdW-DF2": 1.92, "RPBE": 1.85, "BEEF-vdW": 1.89, "r²SCAN+rVV10": 2.07, "range": "0.22 eV, 11% of their mean size"}, "rev-vdW-DF2_zero_point_change_to_the_top_eV": -0.01, "rev-vdW-DF2_prefactor_at_300_°C_per_s": "5.3e+12", "log10_rate_constant_per_s": {"rev-vdW-DF2": [-7.7, -4.1, -1.6], "RPBE": [-6.9, -3.5, -1.1], "BEEF-vdW": [-7.4, -3.8, -1.4], "r²SCAN+rVV10": [-9.2, -5.4, -2.7], "range": [2.3, 1.9, 1.6]}}, "outward": {"barrier_eV": {"rev-vdW-DF2": 1.65, "RPBE": 1.56, "BEEF-vdW": 1.58, "r²SCAN+rVV10": 1.69, "range": "0.13 eV, 8% of their mean size"}, "rev-vdW-DF2_zero_point_change_to_the_top_eV": -0.02, "rev-vdW-DF2_prefactor_at_300_°C_per_s": "7.4e+12", "log10_rate_constant_per_s": {"rev-vdW-DF2": [-4.4, -1.4, 0.8], "RPBE": [-3.5, -0.6, 1.4], "BEEF-vdW": [-3.7, -0.8, 1.3], "r²SCAN+rVV10": [-4.9, -1.7, 0.5], "range": [1.4, 1.1, 0.9]}}, "top_in_rev-vdW-DF2": {"depth_Å": 1.72, "height_over_the_clean_face's_outermost_atoms_Å": -1.63, "nearest_neighbours_Å": {"Ta": [2.24, 2.26, 2.3, 2.38, 2.44]}, "bader_charge_e": -1.35, "largest_move_of_a_film_atom_Å": 0.78, "strain_energy_of_the_film_without_its_guests_on_the_structures_mesh_eV": 3.49, "wavenumbers_cm-1": "372 541", "it_and_its_neighbours_Å": "S 0.00 0.00 -1.63; Ta 1.67 -1.31 -2.35; Ta -1.84 1.18 -2.18; Ta -0.57 0.01 0.60; Ta 1.26 1.91 -2.26; Ta -1.44 -1.90 -2.12"}, "minima_on_its_two_sides_in_rev-vdW-DF2": {"outer": {"is": "with one of the film's atoms moved by over 1.5 Å", "depth_Å": 0.3, "eV_against_the_top_on_the_structures_mesh": -1.95}, "inner": {"is": "deep", "depth_Å": 2.25, "eV_against_the_top_on_the_structures_mesh": -0.56}}}}, "notes_on_the_results": {"doubts": ["The shallow state has one of the film's atoms 1.2 Å off its site, so its energy includes that rearrangement."]}, "run_times": ["a search with the learned potential PET-MAD, 6 runs (48 to 49 atoms): 17 to 1,442 s each on 16 vCPUs (AMD EPYC, Intel Xeon).", "rev-vdW-DF2 single point on a slab in our DFT code, 6 runs (48 to 49 atoms): 57 to 233 s each on 16 vCPUs (AMD EPYC, Intel Xeon).", "r²SCAN+rVV10 single point on a slab in our DFT code, 6 runs (48 to 49 atoms): 193 to 653 s each on 16 vCPUs (AMD EPYC, Intel Xeon)."]}